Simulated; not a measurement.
{"material": "amorphous Ge₃₂As₁₃Se₅₅", "nominal_atomic_percent": {"As": 13.0, "Ge": 32.0, "Se": 55.0}, "how_its_cells_were_made": "A learned potential (a NEP) cooled 6 melts of about 100 atoms (starting temperature 1200 K) at 0.7 K/ps, under 0.3 GPa, and another, PET-MAD, annealed them. VASP, in r²SCAN+rVV10 without spin, then relaxed each glass's atoms and volume at 0 K. The melts were cooled under a load, which was chosen to bring six trial glasses near their measured densities. So fast a quench leaves more disorder than a real glass has, and the composition may really crystallise or unmix.", "cells": 6, "density": {"method": "The volume that VASP's r²SCAN+rVV10 gave after the learned potential's quench.", "known_error": "It was about 4% under the measured density in 32 chalcogenide glasses and films.", "g_per_cm3": 4.47}, "thermal_conductivity": {"method": "Calculated by the harmonic theory of Allen and Feldman, in r²SCAN+rVV10 without spin, by our plane-wave PAW DFT code. That relaxed each cell's atoms again at its volume, to 0.003 eV/Å, and found its force constants by perturbation theory, at 300 eV and Γ. They were interpolated to 4×4×4 wavevectors, with the long-ranged forces of the Born charges. A mode's diffusivity sums its couplings to the others by the heat flux, and we gave that sum's delta function a Gaussian's standard deviation of 0.41 to 0.44 meV, which is four spacings of the lower half of the modes. The modes have Bose–Einstein statistics, and the structure is frozen at every temperature. Anharmonicity, the long free paths of sound waves, any electrons' heat and a film's interfaces are left out.", "known_error": "It usually reads low, and it failed its check on changes. For about 35 chalcogenide glasses and films at room temperature, it gave a median of about 0.75 of the measured value, and 0.6 to 1.15 for eight in ten. Most bulk selenides read about 0.7, as did Ge₂Sb₂Te₅, the best-measured film, while one laboratory's films and two Te-rich glasses mostly read high. It followed the changes among bulk Ge–Ga–Se glasses, but among like tellurides it did worse than assuming none. Other temperatures are unchecked, and many such glasses soften or crystallise below 600 K.", "numerical_tests": "In tests on about ten chalcogenide cells, another k-point moved the value at 300 K by up to 4%, and the recommended 500 eV by about 1% at most. Leaving out the Born charges' forces lowered it by 2 to 6%. VASP's force constants, with our own sum, gave 7% more in one cell. Twice the atoms moved GeSe₂'s by −1 ± 3%.", "at_300_k_w_per_m_k": 0.162, "its_standard_error_over_the_cells": 0.002, "by_cell_at_300_k_w_per_m_k": {"1": 0.159, "2": 0.165, "3": 0.17, "4": 0.16, "5": 0.16, "6": 0.157}, "thermal_diffusivity_at_300_k_mm2_per_s": 0.117, "by_temperature_w_per_m_k": {"100 K": 0.143, "150 K": 0.154, "200 K": 0.158, "250 K": 0.16, "300 K": 0.162, "400 K": 0.163, "500 K": 0.164, "600 K": 0.164}}, "minimum_thermal_conductivity": {"method": "Cahill and Pohl's formula, for comparison, with the speeds of sound from Voigt's averages of VASP's r²SCAN+rVV10 elastic constants. For those a learned potential proposed how the ions follow a strain.", "known_error": "It reads high. For about 35 chalcogenides, the value at 300 K was a median 1.3 times the measured one, and 1.1 to 2.1 for eight in ten. Such cells' Young's moduli average about 14% under the measured ones, so the speeds are probably a little low.", "longitudinal_and_transverse_speeds_km_per_s": [2.43, 1.34], "at_300_k_w_per_m_k": 0.3, "at_high_temperature_w_per_m_k": 0.31}, "thermodynamics": {"method": "Our harmonic sums over the same r²SCAN+rVV10 modes of our DFT code, at constant volume.", "known_error": "They weren't checked against measurements. They leave out anharmonicity, expansion, the glass transition and the configurational entropy.", "heat_capacity_j_per_g_k": {"100 K": 0.221, "150 K": 0.267, "200 K": 0.289, "250 K": 0.302, "300 K": 0.309, "400 K": 0.316, "500 K": 0.32, "600 K": 0.322}, "vibrational_entropy_at_300_k_j_per_k_and_mole_of_atoms": 39.7, "zero_point_energy_mev_per_atom": 27.8}, "vibrations": {"method": "Our sums over the same harmonic r²SCAN+rVV10 modes and Allen–Feldman diffusivities of our DFT code, with the cells pooled. A participation ratio is 1 where all atoms share a mode's energy equally.", "known_error": "They weren't checked against measurements. In four cells of various glasses, VASP's wavenumbers agreed within about 5 cm⁻¹ (root mean square). So small a cell describes the lowest band poorly, and overstates a localised mode's participation ratio.", "columns": ["per cent of the modes", "their mean diffusivity in mm²/s", "per cent of the conductivity at 300 K", "their mean participation ratio at Γ", "per cent of the infrared intensity at Γ, by the Born charges of every cell"], "by_wavenumber_per_cm": {"0 to 20": [1.8, 0.544, 9.0, 0.43, 0.1], "20 to 40": [7.2, 0.32, 20.8, 0.47, 0.8], "40 to 60": [9.5, 0.227, 19.4, 0.46, 1.5], "60 to 80": [10.6, 0.171, 16.2, 0.46, 2.4], "80 to 100": [10.4, 0.13, 12.1, 0.45, 3.5], "100 to 120": [7.9, 0.109, 7.6, 0.43, 3.4], "120 to 140": [6.1, 0.072, 3.9, 0.32, 4.2], "140 to 160": [3.0, 0.035, 0.9, 0.18, 3.8], "160 to 180": [3.6, 0.029, 0.9, 0.12, 7.2], "180 to 200": [5.9, 0.032, 1.6, 0.18, 8.3], "200 to 220": [5.5, 0.023, 1.0, 0.14, 8.9], "220 to 240": [6.1, 0.025, 1.2, 0.15, 12.4], "240 to 260": [6.8, 0.039, 2.1, 0.17, 18.4], "260 to 280": [6.1, 0.032, 1.5, 0.16, 10.4], "280 to 300": [5.9, 0.025, 1.1, 0.14, 9.1], "300 to 320": [3.3, 0.02, 0.5, 0.1, 5.2], "320 to 340": [0.3, 0.007, 0.0, 0.05, 0.5]}}, "dielectric_response": {"method": "Perturbation theory in r²SCAN+rVV10 by our DFT code, on one shifted k-point, with the ions' part from the harmonic modes at Γ. One soft mode can dominate that part in a cell, so these are medians over every cell.", "known_error": "These weren't checked against measurements, and defect levels in a quenched cell's gap can inflate them. In 99 chalcogenide cells the electronic constant was a median 6% above that of a method in VASP, and the static one 9%. In cells 3 and 6, the program warned that the k-points may be too few for this response.", "electronic_dielectric_constant": 8.33, "static_dielectric_constant": 11.9, "mean_born_charges_e": {"As": 0.75, "Ge": 2.21, "Se": -1.41}}, "run_times": ["r²SCAN+rVV10 relaxation, perturbation theory with a field and Allen–Feldman sums in our DFT code, 6 runs (96 to 102 atoms): 870 to 1,266 s each on 16 vCPUs (AMD EPYC)."]}